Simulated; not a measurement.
{"material": "amorphous Ta₆₃Si₂₄La₁₃ oxide", "nominal_atomic_percent": {"La": 4.0, "O": 69.23, "Si": 7.38, "Ta": 19.38}, "how_its_cells_were_made": "The learned potential PET-MAD-S 1.6 cooled 6 melts of about 102 atoms (starting temperature 3900 to 4500 K) at 85 to 98 K/ps, with its pressure corrected to DFT's, to 45% of their starting temperature, and then to 300 K in a few ps. VASP, in r²SCAN+rVV10 without spin, then relaxed each glass's atoms and volume at 0 K. Springs kept the hot anions from pairing. So fast a quench leaves more disorder than a real glass has, and the composition may really crystallise or unmix.", "cell": "Number 5 of 6. One cell's values scatter about the glass's.", "atoms_in_the_cell": {"La": 4, "O": 72, "Si": 8, "Ta": 20}, "structure": {"method": "A learned potential's quench, last relaxed in r²SCAN+rVV10 by our DFT code.", "cubic_cell_side_angstrom": 11.396, "positions_angstrom": {"La": [[1.74, 0.19, 2.83], [8.71, 9.59, 5.78], [10.66, 3.03, 2.13], [4.99, 8.43, 3.91]], "O": [[4.03, 10.71, 0.56], [3.65, 3.94, 2.05], [1.42, 7.56, 7.19], [10.23, 6.21, 8.11], [5.62, 6.01, 0.28], [2.19, 2.02, 7.09], [3.03, 5.36, 7.64], [10.18, 8.73, 0.57], [8.33, 10.56, 1.62], [8.55, 11.28, 4.22], [8.07, 6.83, 0.92], [11.35, 10.87, 10.69], [6.5, 4.35, 4.91], [4.79, 10.23, 5.49], [7.7, 5.86, 7.28], [6.42, 1.88, 3.85], [8.42, 1.98, 1.98], [1.5, 2.22, 1.67], [8.52, 5.88, 4.33], [4.24, 2.75, 4.52], [0.01, 5.43, 4.95], [10.69, 9.67, 7.04], [7.65, 8.83, 10.89], [2.91, 9.45, 3.29], [2.95, 0.6, 4.91], [10.62, 5.84, 2.36], [10.45, 1.76, 8.62], [3.8, 1.92, 0.19], [8.09, 6.15, 9.84], [6.63, 9.99, 7.66], [4.13, 8.57, 7.63], [3.02, 7.45, 5.02], [0.72, 4.14, 7.26], [6.57, 8.52, 1.93], [8.41, 1.35, 10.85], [5.96, 10.86, 3.48], [7.03, 7.94, 5.1], [8.95, 10.9, 9.22], [4.03, 0.9, 2.61], [2.42, 9.12, 10.62], [5.18, 8.9, 10.34], [9.67, 3.94, 6.28], [8.77, 8.37, 8.15], [4.31, 3.14, 8.15], [11.38, 8.31, 9.49], [3.17, 5.1, 11.32], [8.36, 4.19, 0.29], [0.66, 0.32, 5.72], [5.21, 5.71, 3.07], [4.2, 8.05, 0.99], [2.7, 6.57, 2.5], [7.38, 1.98, 7.62], [10.01, 7.56, 5.84], [2.0, 3.24, 9.89], [4.96, 0.23, 8.95], [6.17, 0.91, 1.02], [6.18, 3.45, 1.73], [9.22, 8.35, 3.3], [1.08, 9.7, 1.55], [0.92, 7.3, 0.81], [10.84, 2.13, 0.04], [5.13, 6.44, 6.13], [0.35, 8.0, 3.81], [8.89, 4.0, 8.72], [5.22, 0.98, 6.52], [6.23, 2.6, 10.12], [10.92, 1.01, 3.47], [0.85, 4.53, 0.9], [10.31, 5.88, 11.18], [9.69, 1.35, 6.02], [0.2, 2.87, 4.96], [2.78, 10.9, 7.29]], "Si": [[8.8, 5.6, 8.45], [11.24, 4.17, 5.91], [2.14, 0.62, 6.32], [3.87, 9.26, 11.26], [0.05, 5.93, 0.94], [4.56, 0.78, 1.07], [10.98, 1.34, 5.05], [8.71, 5.73, 11.28]], "Ta": [[1.7, 8.19, 2.64], [3.28, 7.07, 6.76], [4.9, 0.8, 4.57], [6.17, 7.77, 0.27], [2.39, 3.63, 8.1], [5.42, 3.74, 3.48], [4.04, 5.75, 1.46], [4.65, 10.38, 7.35], [10.17, 6.7, 4.16], [6.92, 6.1, 5.61], [5.62, 1.89, 8.44], [7.24, 2.6, 0.38], [9.15, 2.55, 7.49], [11.02, 7.96, 7.6], [0.5, 9.11, 11.07], [10.14, 0.92, 10.28], [7.79, 9.53, 9.1], [7.54, 0.46, 2.85], [8.66, 8.73, 1.59], [2.48, 3.32, 0.46]]}}, "density": {"method": "The volume that VASP's r²SCAN+rVV10 gave after the learned potential's quench.", "known_error": "It was 4% from the measured density (root mean square) in 45 oxide glasses and dense films.", "g_per_cm3": 6.23}, "thermal_conductivity": {"method": "Calculated by the harmonic theory of Allen and Feldman, in r²SCAN+rVV10 without spin, by our plane-wave PAW DFT code. That relaxed the cell's atoms again at its volume, to 0.003 eV/Å, and found its force constants by perturbation theory, at 500 eV and Γ. They were interpolated to 4×4×4 wavevectors, with the long-ranged forces of the Born charges. A mode's diffusivity sums its couplings to the others by the heat flux, and we gave that sum's delta function a Gaussian's standard deviation of 1.1 meV, which is four spacings of the lower half of the modes. The modes have Bose–Einstein statistics, and the structure is frozen at every temperature. Anharmonicity, the long free paths of sound waves, any electrons' heat and a film's interfaces are left out.", "known_error": "It usually reads low, and it failed its check on films. For about 55 bulk oxide glasses at room temperature, it gave a median 0.8 of the measured value, and 0.65 to 1.1 for eight in ten. About a quarter of those were measured as diffusivities, which we multiplied by our own heat capacities. For 19 oxide and nitride films the median was 0.8 too, but that range was 0.5 to 1.6, and it predicted the changes between one laboratory's films no better than assuming none. In–Zn and In–Ga–Zn oxides read 0.45 to 0.75, and no oxide of Hf or Zr could be checked. Other temperatures are nearly unchecked, and the cold values can be much lower still, as Si₃N₄'s was at 100 K.", "at_300_k_w_per_m_k": 0.633, "along_x_y_and_z_at_300_k_w_per_m_k": [0.702, 0.622, 0.574], "by_temperature_w_per_m_k": {"100 K": 0.336, "150 K": 0.449, "200 K": 0.529, "250 K": 0.588, "300 K": 0.633, "400 K": 0.693, "500 K": 0.73, "600 K": 0.753}}, "dielectric_response": {"method": "Perturbation theory in r²SCAN+rVV10 by our DFT code, on a shifted 2×2×2 mesh, with the ions' part from the harmonic modes at Γ. One soft mode can dominate that part in a cell.", "known_error": "These weren't themselves checked against measurements. In 356 oxide cells both constants were a median 2% above those of a method in VASP, whose static constant erred by about 25% against measured oxides. That one was 1.6 to 1.8 times too high for five of nine films with much La or Zr, and only 0.4 to 0.6 of the four highest measured constants, those of Nb₂O₅, SrTa₂O₆, LaLuO₃ and a bismuth borate.", "electronic_dielectric_constant": 3.72, "static_dielectric_constant": 15.1, "mean_born_charges_e": {"La": 4.29, "O": -2.29, "Si": 3.72, "Ta": 5.89}}, "run_times": ["r²SCAN+rVV10 relaxation, perturbation theory with a field and Allen–Feldman sums in our DFT code (104 atoms): 707 s on 16 vCPUs (AMD EPYC)."]}